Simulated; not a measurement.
{"series": "Dopants on 4% of the Ga sites of InGaZnO₄ (4.9×10²⁰ cm⁻³)", "what_changes": "the dopant", "about": "These values are gathered from the members' own records, and the series may have further members that aren't given here. A pair of members is compared in the methods that have both. The methods disagree on it if two put it in opposite orders, each by more than any stated margin, and it's otherwise too close to tell if one is within that margin. Signs are counted likewise. A percentage is null where the mean size is within the margin. Agreement between methods doesn't show that they're right.", "quantities": [{"quantity": "free electrons for each dopant, with holes negative", "methods_and_checks": ["Plane-wave PAW calculations in VASP 6.6.1 (our patched build) of ordered supercells with the undoped lattice, on r²SCAN's structures (with rVV10 in a layered host), with no spin–orbit coupling. Our own script unfolds their bands onto the host's."], "members": [{"member": "Al", "r²SCAN": 0.0, "TASK": 0.0, "LAK": 0.0}, {"member": "Si", "r²SCAN": 1.0, "TASK": 1.0, "LAK": 1.0}, {"member": "Ti", "r²SCAN": 1.0, "TASK": 1.0, "LAK": 1.0}, {"member": "Ge", "r²SCAN": 1.0, "TASK": 1.0, "LAK": 1.0}, {"member": "Zr", "r²SCAN": 1.0, "TASK": 1.0, "LAK": 1.0}, {"member": "Nb", "note": "In r²SCAN, TASK and LAK its effect on the Fermi level is uncertain.", "r²SCAN": 2.0, "TASK": 2.0, "LAK": 2.0}, {"member": "Sn", "r²SCAN": 1.0, "TASK": 1.0, "LAK": 1.0}, {"member": "Sb", "note": "Another site or form lies close, and the other methods might prefer it. In r²SCAN, TASK and LAK a band edge isn't well defined.", "r²SCAN": 0.0, "TASK": 0.0, "LAK": 0.0}, {"member": "Ce", "note": "In LAK it has a moment. In LAK its carriers are neither clearly free nor clearly bound."}, {"member": "Hf", "r²SCAN": 1.0, "TASK": 1.0, "LAK": 1.0}, {"member": "Ta", "r²SCAN": 2.0, "TASK": 2.0, "LAK": 2.0}, {"member": "W", "note": "Another site or form lies close, and the other methods might prefer it. In r²SCAN, TASK and LAK it has a moment.", "r²SCAN": 1.0, "TASK": 1.0, "LAK": 1.0}], "agreement": {"margin": 0.15, "all methods": {"on_each_member's_sign": {"agree": 9, "disagree": 0, "too_close_to_tell": 2}, "on_each_pair's_order": {"agree": 32, "disagree": 0, "too_close_to_tell": 23}}, "TASK against r²SCAN": {"on_each_member's_sign": {"agree": 9, "disagree": 0, "too_close_to_tell": 2}, "on_each_pair's_order": {"agree": 32, "disagree": 0, "too_close_to_tell": 23}, "mean_difference": 0.0, "mean_absolute_difference_as_percent_of_the_mean_size": 0.0, "mean_absolute_difference_in_changes_between_members_as_percent_of_their_mean_size": 0.0}, "LAK against r²SCAN": {"on_each_member's_sign": {"agree": 9, "disagree": 0, "too_close_to_tell": 2}, "on_each_pair's_order": {"agree": 32, "disagree": 0, "too_close_to_tell": 23}, "mean_difference": 0.0, "mean_absolute_difference_as_percent_of_the_mean_size": 0.0, "mean_absolute_difference_in_changes_between_members_as_percent_of_their_mean_size": 0.0}}}, {"quantity": "the gap between the cell's own filled and empty bands, at the undoped lattice, in eV", "methods_and_checks": ["Plane-wave PAW calculations in VASP 6.6.1 (our patched build) of ordered supercells with the undoped lattice, on r²SCAN's structures (with rVV10 in a layered host), with no spin–orbit coupling. Our own script unfolds their bands onto the host's. It's over the k-points that were run, and counts the dopant's own bands. It's negative where they overlap, and isn't given where the carriers are clearly free or a band is partly filled. "], "members": [{"member": "Al", "r²SCAN": 1.77, "TASK": 2.693, "LAK": 1.999}, {"member": "Nb", "note": "In r²SCAN, TASK and LAK its effect on the Fermi level is uncertain."}, {"member": "Sb", "note": "Another site or form lies close, and the other methods might prefer it. In r²SCAN, TASK and LAK a band edge isn't well defined.", "r²SCAN": 0.613, "TASK": 0.984, "LAK": 0.667}, {"member": "Ce", "note": "In LAK it has a moment. In LAK its carriers are neither clearly free nor clearly bound."}, {"member": "W", "note": "Another site or form lies close, and the other methods might prefer it. In r²SCAN, TASK and LAK it has a moment."}], "agreement": {"margin": 0.01, "all methods": {"on_each_member's_sign": {"agree": 2, "disagree": 0}, "on_each_pair's_order": {"agree": 1, "disagree": 0}}, "TASK against r²SCAN": {"on_each_member's_sign": {"agree": 2, "disagree": 0}, "on_each_pair's_order": {"agree": 1, "disagree": 0}, "mean_difference": 0.647, "mean_absolute_difference_as_percent_of_the_mean_size": 54.3, "mean_absolute_difference_in_changes_between_members_as_percent_of_their_mean_size": 47.7}, "LAK against r²SCAN": {"on_each_member's_sign": {"agree": 2, "disagree": 0}, "on_each_pair's_order": {"agree": 1, "disagree": 0}, "mean_difference": 0.142, "mean_absolute_difference_as_percent_of_the_mean_size": 11.9, "mean_absolute_difference_in_changes_between_members_as_percent_of_their_mean_size": 15.1}}}, {"quantity": "the change in the gap between the host's band edges, at the undoped lattice, in eV", "methods_and_checks": ["Plane-wave PAW calculations in VASP 6.6.1 (our patched build) of ordered supercells with the undoped lattice, on r²SCAN's structures (with rVV10 in a layered host), with no spin–orbit coupling. Our own script unfolds their bands onto the host's. None of these functionals has the carriers' dynamical screening, which narrows a real doped crystal's gap, and only the hybrid has part of their exchange. The gap's narrowing by carriers missed our check: for Si in β-Ga₂O₃ and Zn in GaAs, HSE06 gave only about 12% of that inferred from measurements, and the meta-GGAs about 5%. For 11 isovalent dopants in tetrahedral hosts and In₂O₃, HSE06's change of gap, with the lattice free, always had the measured sign, and a median error of 0.02 eV, or 18% (15 to 34% in the meta-GGAs). It missed our check on the differences between one host's dopants. The array's shape matters. For 147 dopants in two shapes of cell, scaled to one concentration, r²SCAN's change of gap differed by a median of 0.012 eV (28% of it), and for one in ten by over 0.04 eV, or more than its own size. The edges are the host's own, at 0.33 of the way from Γ to Z and at Γ, and each is the mean of any states that the dopant splits, at one k-point of the cell. Its own states, a split-off one or another valley may lie further into the gap."], "members": [{"member": "Al", "r²SCAN": 0.021, "TASK": 0.025, "LAK": 0.02}, {"member": "Si", "r²SCAN": -0.009, "TASK": -0.022, "LAK": -0.006}, {"member": "Ti", "r²SCAN": 0.043, "TASK": 0.031, "LAK": 0.047}, {"member": "Ge", "r²SCAN": -0.042, "TASK": -0.062, "LAK": -0.037}, {"member": "Zr", "r²SCAN": 0.036, "TASK": 0.025, "LAK": 0.042}, {"member": "Nb", "note": "In r²SCAN, TASK and LAK its effect on the Fermi level is uncertain.", "r²SCAN": 0.005, "TASK": -0.003, "LAK": 0.017}, {"member": "Sn", "r²SCAN": -0.069, "TASK": -0.103, "LAK": -0.062}, {"member": "Sb", "note": "Another site or form lies close, and the other methods might prefer it. In r²SCAN, TASK and LAK a band edge isn't well defined."}, {"member": "Ce", "note": "In LAK it has a moment. In LAK its carriers are neither clearly free nor clearly bound.", "LAK": 0.045}, {"member": "Hf", "r²SCAN": 0.027, "TASK": 0.016, "LAK": 0.032}, {"member": "Ta", "r²SCAN": -0.007, "TASK": -0.034, "LAK": 0.0}, {"member": "W", "note": "Another site or form lies close, and the other methods might prefer it. In r²SCAN, TASK and LAK it has a moment.", "r²SCAN": 0.02, "TASK": 0.006, "LAK": 0.025}], "agreement": {"margin": 0.01, "all methods": {"on_each_member's_sign": {"agree": 6, "disagree": 0, "too_close_to_tell": 4}, "on_each_pair's_order": {"agree": 35, "disagree": 0, "too_close_to_tell": 10}}, "r²SCAN against LAK": {"on_each_member's_sign": {"agree": 7, "disagree": 0, "too_close_to_tell": 3}, "on_each_pair's_order": {"agree": 37, "disagree": 0, "too_close_to_tell": 8}, "mean_difference": -0.0053, "mean_absolute_difference_as_percent_of_the_mean_size": 19.1, "mean_absolute_difference_in_changes_between_members_as_percent_of_their_mean_size": 9.0}, "TASK against LAK": {"on_each_member's_sign": {"agree": 6, "disagree": 0, "too_close_to_tell": 4}, "on_each_pair's_order": {"agree": 35, "disagree": 0, "too_close_to_tell": 10}, "mean_difference": -0.0199, "mean_absolute_difference_as_percent_of_the_mean_size": 72.6, "mean_absolute_difference_in_changes_between_members_as_percent_of_their_mean_size": 33.2}}}, {"quantity": "the change in the gap once the lattice is free, in eV", "methods_and_checks": ["Plane-wave PAW calculations in VASP 6.6.1 (our patched build) of ordered supercells with the undoped lattice, on r²SCAN's structures (with rVV10 in a layered host), with no spin–orbit coupling. Our own script unfolds their bands onto the host's. None of these functionals has the carriers' dynamical screening, which narrows a real doped crystal's gap, and only the hybrid has part of their exchange. The gap's narrowing by carriers missed our check: for Si in β-Ga₂O₃ and Zn in GaAs, HSE06 gave only about 12% of that inferred from measurements, and the meta-GGAs about 5%. For 11 isovalent dopants in tetrahedral hosts and In₂O₃, HSE06's change of gap, with the lattice free, always had the measured sign, and a median error of 0.02 eV, or 18% (15 to 34% in the meta-GGAs). It missed our check on the differences between one host's dopants. The array's shape matters. For 147 dopants in two shapes of cell, scaled to one concentration, r²SCAN's change of gap differed by a median of 0.012 eV (28% of it), and for one in ten by over 0.04 eV, or more than its own size. The edges are the host's own, at 0.33 of the way from Γ to Z and at Γ, and each is the mean of any states that the dopant splits, at one k-point of the cell. Its own states, a split-off one or another valley may lie further into the gap. To that is added the undoped host's change of gap, in r²SCAN, under the strain that would free the doped cell."], "members": [{"member": "Al", "r²SCAN": 0.027, "TASK": 0.031, "LAK": 0.026}, {"member": "Si", "r²SCAN": -0.005, "TASK": -0.018, "LAK": -0.001}, {"member": "Ti", "r²SCAN": 0.03, "TASK": 0.018, "LAK": 0.034}, {"member": "Ge", "r²SCAN": -0.047, "TASK": -0.068, "LAK": -0.042}, {"member": "Zr", "r²SCAN": 0.01, "TASK": -0.001, "LAK": 0.016}, {"member": "Nb", "note": "In r²SCAN, TASK and LAK its effect on the Fermi level is uncertain.", "r²SCAN": -0.024, "TASK": -0.032, "LAK": -0.012}, {"member": "Sn", "r²SCAN": -0.09, "TASK": -0.125, "LAK": -0.084}, {"member": "Sb", "note": "Another site or form lies close, and the other methods might prefer it. In r²SCAN, TASK and LAK a band edge isn't well defined."}, {"member": "Ce", "note": "In LAK it has a moment. In LAK its carriers are neither clearly free nor clearly bound.", "LAK": 0.01}, {"member": "Hf", "r²SCAN": 0.003, "TASK": -0.008, "LAK": 0.008}, {"member": "Ta", "r²SCAN": -0.037, "TASK": -0.064, "LAK": -0.029}, {"member": "W", "note": "Another site or form lies close, and the other methods might prefer it. In r²SCAN, TASK and LAK it has a moment.", "r²SCAN": -0.002, "TASK": -0.015, "LAK": 0.004}], "agreement": {"margin": 0.01, "all methods": {"on_each_member's_sign": {"agree": 6, "disagree": 0, "too_close_to_tell": 4}, "on_each_pair's_order": {"agree": 38, "disagree": 0, "too_close_to_tell": 7}}, "r²SCAN against LAK": {"on_each_member's_sign": {"agree": 6, "disagree": 0, "too_close_to_tell": 4}, "on_each_pair's_order": {"agree": 38, "disagree": 0, "too_close_to_tell": 7}, "mean_difference": -0.0055, "mean_absolute_difference_as_percent_of_the_mean_size": 22.3, "mean_absolute_difference_in_changes_between_members_as_percent_of_their_mean_size": 8.7}, "TASK against LAK": {"on_each_member's_sign": {"agree": 6, "disagree": 0, "too_close_to_tell": 4}, "on_each_pair's_order": {"agree": 38, "disagree": 0, "too_close_to_tell": 7}, "mean_difference": -0.0202, "mean_absolute_difference_as_percent_of_the_mean_size": 82.8, "mean_absolute_difference_in_changes_between_members_as_percent_of_their_mean_size": 33.3}}}, {"quantity": "the lattice's mean linear strain over the dopants' density, in Å³", "methods_and_checks": ["r²SCAN in VASP 6.6.1 (our patched build): the stress of an ordered supercell, relaxed at the undoped lattice, over the host's stiffness. Against measured lattices, for 17 dopants in Si, Ge, diamond, GaAs, GaSb and two oxides, the median error in the strain over the dopants' density was 0.25 Å³, or 9%, with every sign right, which passed our check. In those oxides, Nb's in SrTiO₃ was 1% too large, and Sn's in In₂O₃ 37% too small. It has no layered host."], "members": [{"member": "Al", "r²SCAN": -1.21}, {"member": "Si", "r²SCAN": -0.49}, {"member": "Ti", "r²SCAN": 2.27}, {"member": "Ge", "r²SCAN": 1.28}, {"member": "Zr", "r²SCAN": 4.64}, {"member": "Nb", "note": "In r²SCAN, TASK and LAK its effect on the Fermi level is uncertain.", "r²SCAN": 5.64}, {"member": "Sn", "r²SCAN": 4.1}, {"member": "Sb", "note": "Another site or form lies close, and the other methods might prefer it. In r²SCAN, TASK and LAK a band edge isn't well defined.", "r²SCAN": 4.67}, {"member": "Ce", "note": "In LAK it has a moment. In LAK its carriers are neither clearly free nor clearly bound.", "r²SCAN": 6.19}, {"member": "Hf", "r²SCAN": 4.24}, {"member": "Ta", "r²SCAN": 5.74}, {"member": "W", "note": "Another site or form lies close, and the other methods might prefer it. In r²SCAN, TASK and LAK it has a moment.", "r²SCAN": 3.97}]}, {"quantity": "the scattering potential for electrons, in eV Å³", "methods_and_checks": ["Plane-wave PAW calculations in VASP 6.6.1 (our patched build) of ordered supercells with the undoped lattice, on r²SCAN's structures (with rVV10 in a layered host), with no spin–orbit coupling. Our own script unfolds their bands onto the host's. The array folds host states near the conduction edge onto each other, and the dopant's self-consistent potential mixes them. The scattering potential is the root-mean-square matrix element between those that first become nearly level, about 0.80 eV from the edge and 0.50 Å⁻¹ apart, times the cell's volume. Where a second band is nearly level at the same wavevector, the mean includes the element with it too, which may be zero by symmetry. In the Born approximation the rate of scattering between them goes as its square. It isn't a mobility, and says nothing of scattering between other states. It's left out where the dopant mixes them strongly with further levels. It hasn't been checked against measurements."], "members": [{"member": "Al", "r²SCAN": 34.0, "TASK": 39.0, "LAK": 35.0}, {"member": "Si", "r²SCAN": 24.0, "TASK": 31.0, "LAK": 28.0}, {"member": "Ti", "r²SCAN": 44.0, "TASK": 39.0, "LAK": 41.0}, {"member": "Ge", "r²SCAN": 97.0, "TASK": 120.0, "LAK": 99.0}, {"member": "Zr", "r²SCAN": 19.0, "TASK": 20.0, "LAK": 16.0}, {"member": "Nb", "note": "In r²SCAN, TASK and LAK its effect on the Fermi level is uncertain.", "r²SCAN": 3.0, "TASK": 12.0, "LAK": 4.0}, {"member": "Sn", "r²SCAN": 170.0, "TASK": 230.0, "LAK": 170.0}, {"member": "Ce", "note": "In LAK it has a moment. In LAK its carriers are neither clearly free nor clearly bound.", "LAK": 91.0}, {"member": "Hf", "r²SCAN": 8.0, "TASK": 6.0, "LAK": 4.0}, {"member": "Ta", "r²SCAN": 23.0, "TASK": 32.0, "LAK": 29.0}, {"member": "W", "note": "Another site or form lies close, and the other methods might prefer it. In r²SCAN, TASK and LAK it has a moment.", "r²SCAN": 12.0, "TASK": 11.0, "LAK": 8.0}], "agreement": {"margin": 10.0, "all methods": {"on_each_member's_sign": {"agree": 7, "disagree": 0, "too_close_to_tell": 3}, "on_each_pair's_order": {"agree": 32, "disagree": 0, "too_close_to_tell": 13}}, "r²SCAN against LAK": {"on_each_member's_sign": {"agree": 7, "disagree": 0, "too_close_to_tell": 3}, "on_each_pair's_order": {"agree": 35, "disagree": 0, "too_close_to_tell": 10}, "mean_difference": 0.0, "mean_absolute_difference_as_percent_of_the_mean_size": 6.5, "mean_absolute_difference_in_changes_between_members_as_percent_of_their_mean_size": 7.7}, "TASK against LAK": {"on_each_member's_sign": {"agree": 7, "disagree": 0, "too_close_to_tell": 3}, "on_each_pair's_order": {"agree": 34, "disagree": 0, "too_close_to_tell": 11}, "mean_difference": 10.6, "mean_absolute_difference_as_percent_of_the_mean_size": 25.3, "mean_absolute_difference_in_changes_between_members_as_percent_of_their_mean_size": 30.2}}}, {"quantity": "the Fermi level's depth into the conduction band, in eV", "methods_and_checks": ["Plane-wave PAW calculations in VASP 6.6.1 (our patched build) of ordered supercells with the undoped lattice, on r²SCAN's structures (with rVV10 in a layered host), with no spin–orbit coupling. Our own script unfolds their bands onto the host's. The rise of the absorption edge, or of the Fermi level over the valence edge, missed our check: for 10 donors in oxides and GaN, HSE06's was always above the measured one, by a median of 0.24 eV, or 82%, and the meta-GGAs' by 0.23 to 0.29 eV. It had the right order in 39 of the 41 pairs of one lab's samples that differ by over 0.05 eV. Between two shapes of cell, for 120 donors and acceptors in r²SCAN, the dopant's effect on the Fermi level differed by a median of 0.006 eV (2% of its depth), and for one in ten by over 0.04 eV (9%). Its effect on the mass differed by under 4% of the mass for nine in ten."], "members": [{"member": "Si", "r²SCAN": 0.788, "TASK": 0.716, "LAK": 0.762}, {"member": "Ti", "r²SCAN": 0.771, "TASK": 0.703, "LAK": 0.746}, {"member": "Ge", "r²SCAN": 0.789, "TASK": 0.715, "LAK": 0.763}, {"member": "Zr", "r²SCAN": 0.771, "TASK": 0.703, "LAK": 0.746}, {"member": "Nb", "note": "In r²SCAN, TASK and LAK its effect on the Fermi level is uncertain.", "r²SCAN": 1.111, "TASK": 1.034, "LAK": 1.081}, {"member": "Sn", "r²SCAN": 0.776, "TASK": 0.688, "LAK": 0.749}, {"member": "Hf", "r²SCAN": 0.775, "TASK": 0.706, "LAK": 0.749}, {"member": "Ta", "r²SCAN": 1.116, "TASK": 1.041, "LAK": 1.086}, {"member": "W", "note": "Another site or form lies close, and the other methods might prefer it. In r²SCAN, TASK and LAK it has a moment.", "r²SCAN": 0.776, "TASK": 0.707, "LAK": 0.751}], "agreement": {"margin": 0.03, "all methods": {"on_each_member's_sign": {"agree": 9, "disagree": 0}, "on_each_pair's_order": {"agree": 14, "disagree": 0, "too_close_to_tell": 22}}, "TASK against r²SCAN": {"on_each_member's_sign": {"agree": 9, "disagree": 0}, "on_each_pair's_order": {"agree": 14, "disagree": 0, "too_close_to_tell": 22}, "mean_difference": -0.0733, "mean_absolute_difference_as_percent_of_the_mean_size": 8.6, "mean_absolute_difference_in_changes_between_members_as_percent_of_their_mean_size": 5.1}, "LAK against r²SCAN": {"on_each_member's_sign": {"agree": 9, "disagree": 0}, "on_each_pair's_order": {"agree": 14, "disagree": 0, "too_close_to_tell": 22}, "mean_difference": -0.0267, "mean_absolute_difference_as_percent_of_the_mean_size": 3.1, "mean_absolute_difference_in_changes_between_members_as_percent_of_their_mean_size": 1.6}}}, {"quantity": "the electrons' optical mass, in free electron masses", "methods_and_checks": ["Plane-wave PAW calculations in VASP 6.6.1 (our patched build) of ordered supercells with the undoped lattice, on r²SCAN's structures (with rVV10 in a layered host), with no spin–orbit coupling. Our own script unfolds their bands onto the host's. The masses missed our check against measured plasma energies: for 10 pairs of host and dopant, HSE06's median error was 32%, and the meta-GGAs' 19 to 34%. In HSE06, Mo in In₂O₃ got no mass, and counts as a miss. P in Ge was within 1%, Sn in In₂O₃ about 10% too light, C in GaAs 45% too heavy, and Nb in SrTiO₃ 65% too light. Two labs' masses for Al in ZnO themselves differ by a factor of 1.8. Between two shapes of cell, for 120 donors and acceptors in r²SCAN, the dopant's effect on the Fermi level differed by a median of 0.006 eV (2% of its depth), and for one in ten by over 0.04 eV (9%). Its effect on the mass differed by under 4% of the mass for nine in ten."], "members": [{"member": "Si", "r²SCAN": 0.354, "TASK": 0.368, "LAK": 0.359}, {"member": "Ti", "r²SCAN": 0.36, "TASK": 0.375, "LAK": 0.366}, {"member": "Ge", "r²SCAN": 0.352, "TASK": 0.365, "LAK": 0.357}, {"member": "Zr", "r²SCAN": 0.36, "TASK": 0.373, "LAK": 0.365}, {"member": "Nb", "note": "In r²SCAN, TASK and LAK its effect on the Fermi level is uncertain.", "r²SCAN": 0.422, "TASK": 0.442, "LAK": 0.425}, {"member": "Sn", "r²SCAN": 0.355, "TASK": 0.372, "LAK": 0.359}, {"member": "Hf", "r²SCAN": 0.359, "TASK": 0.372, "LAK": 0.364}, {"member": "Ta", "r²SCAN": 0.418, "TASK": 0.422, "LAK": 0.421}, {"member": "W", "note": "Another site or form lies close, and the other methods might prefer it. In r²SCAN, TASK and LAK it has a moment.", "r²SCAN": 0.359, "TASK": 0.372, "LAK": 0.363}], "agreement": {"margin": 0.03, "all methods": {"on_each_member's_sign": {"agree": 9, "disagree": 0}, "on_each_pair's_order": {"agree": 14, "disagree": 0, "too_close_to_tell": 22}}, "TASK against r²SCAN": {"on_each_member's_sign": {"agree": 9, "disagree": 0}, "on_each_pair's_order": {"agree": 14, "disagree": 0, "too_close_to_tell": 22}, "mean_difference": 0.0136, "mean_absolute_difference_as_percent_of_the_mean_size": 3.7, "mean_absolute_difference_in_changes_between_members_as_percent_of_their_mean_size": null}, "LAK against r²SCAN": {"on_each_member's_sign": {"agree": 9, "disagree": 0}, "on_each_pair's_order": {"agree": 14, "disagree": 0, "too_close_to_tell": 22}, "mean_difference": 0.00444, "mean_absolute_difference_as_percent_of_the_mean_size": 1.2, "mean_absolute_difference_in_changes_between_members_as_percent_of_their_mean_size": null}}}, {"quantity": "the electrons' optical mass over that of the undoped host's rigid bands with as many, less one, in %", "methods_and_checks": ["Plane-wave PAW calculations in VASP 6.6.1 (our patched build) of ordered supercells with the undoped lattice, on r²SCAN's structures (with rVV10 in a layered host), with no spin–orbit coupling. Our own script unfolds their bands onto the host's. Between two shapes of cell, for 120 donors and acceptors in r²SCAN, the dopant's effect on the Fermi level differed by a median of 0.006 eV (2% of its depth), and for one in ten by over 0.04 eV (9%). Its effect on the mass differed by under 4% of the mass for nine in ten."], "members": [{"member": "Si", "r²SCAN": 0.0, "TASK": 0.0, "LAK": 0.0}, {"member": "Ti", "r²SCAN": 2.0, "TASK": 2.0, "LAK": 2.0}, {"member": "Ge", "r²SCAN": -1.0, "TASK": -1.0, "LAK": -1.0}, {"member": "Zr", "r²SCAN": 2.0, "TASK": 1.0, "LAK": 2.0}, {"member": "Nb", "note": "In r²SCAN, TASK and LAK its effect on the Fermi level is uncertain.", "r²SCAN": 2.0, "TASK": 4.0, "LAK": 2.0}, {"member": "Sn", "r²SCAN": 0.0, "TASK": 1.0, "LAK": 0.0}, {"member": "Hf", "r²SCAN": 1.0, "TASK": 1.0, "LAK": 1.0}, {"member": "Ta", "r²SCAN": 1.0, "TASK": 0.0, "LAK": 1.0}, {"member": "W", "note": "Another site or form lies close, and the other methods might prefer it. In r²SCAN, TASK and LAK it has a moment.", "r²SCAN": 1.0, "TASK": 1.0, "LAK": 1.0}], "agreement": {"margin": 8.0, "all methods": {"on_each_member's_sign": {"agree": 0, "disagree": 0, "too_close_to_tell": 9}, "on_each_pair's_order": {"agree": 0, "disagree": 0, "too_close_to_tell": 36}}, "TASK against r²SCAN": {"on_each_member's_sign": {"agree": 0, "disagree": 0, "too_close_to_tell": 9}, "on_each_pair's_order": {"agree": 0, "disagree": 0, "too_close_to_tell": 36}, "mean_difference": 0.111, "mean_absolute_difference_as_percent_of_the_mean_size": null, "mean_absolute_difference_in_changes_between_members_as_percent_of_their_mean_size": null}, "LAK against r²SCAN": {"on_each_member's_sign": {"agree": 0, "disagree": 0, "too_close_to_tell": 9}, "on_each_pair's_order": {"agree": 0, "disagree": 0, "too_close_to_tell": 36}, "mean_difference": 0.0, "mean_absolute_difference_as_percent_of_the_mean_size": null, "mean_absolute_difference_in_changes_between_members_as_percent_of_their_mean_size": null}}}, {"quantity": "the rise of the vertical absorption edge with electrons, at the undoped lattice, in eV", "methods_and_checks": ["Plane-wave PAW calculations in VASP 6.6.1 (our patched build) of ordered supercells with the undoped lattice, on r²SCAN's structures (with rVV10 in a layered host), with no spin–orbit coupling. Our own script unfolds their bands onto the host's. None of these functionals has the carriers' dynamical screening, which narrows a real doped crystal's gap, and only the hybrid has part of their exchange. The rise of the absorption edge, or of the Fermi level over the valence edge, missed our check: for 10 donors in oxides and GaN, HSE06's was always above the measured one, by a median of 0.24 eV, or 82%, and the meta-GGAs' by 0.23 to 0.29 eV. It had the right order in 39 of the 41 pairs of one lab's samples that differ by over 0.05 eV."], "members": [{"member": "Si", "r²SCAN": 0.781, "TASK": 0.696, "LAK": 0.758}, {"member": "Ti", "r²SCAN": 0.816, "TASK": 0.736, "LAK": 0.795}, {"member": "Ge", "r²SCAN": 0.75, "TASK": 0.655, "LAK": 0.728}, {"member": "Zr", "r²SCAN": 0.81, "TASK": 0.73, "LAK": 0.789}, {"member": "Nb", "note": "In r²SCAN, TASK and LAK its effect on the Fermi level is uncertain.", "r²SCAN": 1.118, "TASK": 1.034, "LAK": 1.1}, {"member": "Sn", "r²SCAN": 0.709, "TASK": 0.587, "LAK": 0.689}, {"member": "Hf", "r²SCAN": 0.805, "TASK": 0.724, "LAK": 0.784}, {"member": "Ta", "r²SCAN": 1.111, "TASK": 1.009, "LAK": 1.088}, {"member": "W", "note": "Another site or form lies close, and the other methods might prefer it. In r²SCAN, TASK and LAK it has a moment.", "r²SCAN": 0.796, "TASK": 0.713, "LAK": 0.776}], "agreement": {"margin": 0.03, "all methods": {"on_each_member's_sign": {"agree": 9, "disagree": 0}, "on_each_pair's_order": {"agree": 25, "disagree": 0, "too_close_to_tell": 11}}, "TASK against r²SCAN": {"on_each_member's_sign": {"agree": 9, "disagree": 0}, "on_each_pair's_order": {"agree": 26, "disagree": 0, "too_close_to_tell": 10}, "mean_difference": -0.0902, "mean_absolute_difference_as_percent_of_the_mean_size": 10.6, "mean_absolute_difference_in_changes_between_members_as_percent_of_their_mean_size": 9.4}, "LAK against r²SCAN": {"on_each_member's_sign": {"agree": 9, "disagree": 0}, "on_each_pair's_order": {"agree": 25, "disagree": 0, "too_close_to_tell": 11}, "mean_difference": -0.021, "mean_absolute_difference_as_percent_of_the_mean_size": 2.5, "mean_absolute_difference_in_changes_between_members_as_percent_of_their_mean_size": 1.2}}}]}